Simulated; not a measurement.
{"formula": "TeO2", "space_group": "P4_12_12", "property": "point defect", "of": {"defect": "interstitial Te"}, "method": {"name": "r²SCAN supercell at one k-point, searched from several starting structures in PBEsol, corrected for its size, and set against HSE06's band edges", "program": "VASP 6.6.1, with our DFT code for the band edges and the permittivity, and pydefect 0.10.1 for the correction", "known_error": "This sort of defect wasn't checked systematically, but donors' levels deeper than 0.1 eV were 0.4 eV from measured ones on average, and anion vacancies' 0.6 eV; formation energies were 0.5 eV off for Schottky and Frenkel pairs, nearly all in halides, and a like calculation of neutral oxygen vacancies was 0.8 eV off."}, "notes": ["Charges from +6 to −2 were calculated, in a supercell of 48 atoms whose images lie 9.7 Å apart. There, at one mean-value k-point, away from Γ, VASP relaxed 56 defect structures with PBEsol, and then, with r²SCAN, the best at each charge that the defect held. A relaxation stops, often at its first step in the second functional, once it is predicted to gain under 4 meV more in the first or 8 meV in the second, and that gain is counted. One that runs out of steps may have up to 50 meV left. The size correction (after Kumagai and Oba) uses a static permittivity of 20 to 24 by axis.", "The band edges are HSE06's, by our DFT code, 4.2 eV apart. Aligned by the mean electrostatic potential, HSE06's valence-band top lies 0.50 eV below r²SCAN's, and its conduction-band bottom 0.25 eV above r²SCAN's, whose gap is 3.40 eV with the supercell's settings. These values leave out spin–orbit coupling, which narrows the ground state's gap by 0.09 eV. Unless it is said below, a deep level stays put while those edges move, so its depth changes by that edge's shift.", "Each charge's spin was chosen in PBEsol, at a k-point that splits degenerate levels, so a higher one may be the true one. Only the nearest neighbours are listed, so longer bonds may be left out.", "The remaining notes are on the crystal's structure and ground state.", "The gap in r²SCAN is typically 20 to 30% too narrow, by our tests."], "caution": "Some of these results are doubtful; see the notes after them.", "structure": {"cell": {"a": 4.845, "c": 7.704}, "sites": [["Te", "4a", 0.0299, 0.0299, 0], ["O", "8b", 0.1389, 0.262, 0.184]], "relaxed_in": "r²SCAN", "starting_structure": "a calculated one from the Materials Project"}, "values": {"stable_charges": null, "transition_levels": null, "formation_energy_with_fermi_level_at_valence_band_top_eV": null, "formation_energy_with_fermi_level_in_mid_gap_eV": null}, "ground_state": {"method": "r²SCAN", "program": "our DFT code", "energy_above_hull_meV_per_atom": 0, "magnetic_order": "none"}, "notes_on_the_results": {"notes": ["The defect's levels aren't settled, since at a charge of +6, +5, +4 and −1 the whole cell rearranged. Started from the same rearrangement, the perfect supercell gains nothing that matters in PBEsol, so the rearrangement is the defect's own, and reaches too far for this cell.", "The study goes on without counting those runs of the defect, so none of the numbers below is settled. That leaves no calculated state at a charge of −1, though one there may be stable. It may lie far lower, so any formation energy below may be far too high, and any charge beyond those that were calculated is a guess. As the Fermi level rises through the gap, the defect's charge goes from +4 to +2, then 0, then −2. (+4/+2) lies 1.74 eV above the valence-band top and 2.41 eV below the conduction-band bottom. It takes more than one electron at once (negative U), and there the charge +3 lies 0.68 eV higher. (+2/0) lies 2.72 eV above the valence-band top and 1.44 eV below the conduction-band bottom. It takes more than one electron at once (negative U), and there the charge +1 lies 0.42 eV higher. (0/−2) isn't settled: at a charge of −1, a state that holds its hole may be missing. Whatever that state's energy, the charges 0 and −2 cross 2.91 eV above the valence-band top and 1.25 eV below the conduction-band bottom. The charge of 0 may not be stable at all, since the state at a charge of −1 may lie lower.", "At a charge of +4, it has 3 O at 1.91 to 1.97 Å, and one Te atom has moved 0.8 Å away from it. At a charge of +2, it has 3 O at 1.90 to 2.27 Å, and one Te atom has moved 1.5 Å away from it. At a charge of 0, it has 2 O at 2.03 to 2.40 Å, and one Te atom has moved 1.3 Å away from it. At a charge of −2, it has 2 O at 2.32 to 2.61 Å and 2 Te at 2.73 Å, and one O atom has moved 1.3 Å away from it.", "Formation energy, not settled: 3.27 eV with the Fermi level in mid-gap (−4.38 eV at the valence-band top and 2.05 eV at the conduction-band bottom), under the conditions of growth that favour the defect most, with a chemical potential, counted from the element at 0 K, of 0.00 eV for Te, in equilibrium with elemental Te. Under the conditions that favour it least, it costs 0.97 eV more. Where the energy is below zero, the defect would form until it had moved the Fermi level.", "At a charge of 0 the defect can capture a hole from the valence-band top, which frees 2.30 eV. Its luminescence isn't settled, since its levels aren't, so these numbers are only for information. The atoms then rearrange, by 65.4 amu^½ Å in mass-weighted distance, and give 0.96 eV to phonons, so the emission peaks at 1.34 eV. Of that relaxation, 0.36 eV is the correction for the cell's size, mostly for the ions' polarisation beyond it. The motion and its forces are only those within the cell. An atom moves by 1.5 Å or more, so that distance is too long if a like site lies nearer. By the forces that set off that motion, the phonons' mean energy is 36 meV, and so the Huang–Rhys factor is 26. That makes the band 0.44 eV wide at half its height in the cold, and 0.56 eV at 300 K. The two states' parabolas cross 0.47 eV up, which is the classical barrier to capture without light. Any error in HSE06's gap passes into these energies. This capture is at the level (+1/0), 2.30 eV above the valence-band top and 1.86 eV below the conduction-band bottom. That isn't among the levels above, since the state at a charge of +1 misses being stable by 0.42 eV where it comes nearest. In that state, with one unpaired electron and 59% of the atoms' spin on three Te and one O, it has 3 O at 1.92 to 2.34 Å, and one Te atom has moved 1.5 Å away from it.", "At a charge of +6, +5, +4, 0 and −2 at least one starting structure didn't settle, or rearranged the whole cell, and is left out. Not every starting structure settled in the search for a distortion that traps an electron at a charge of +6, so a lower state at a charge of +5 may have been missed.", "These further numbers aren't settled. States at a charge of +6, +4 and −1 aren't counted, since the whole cell rearranged. If they are counted, then by r²SCAN's own states, at +6, +5, +4, +3, +2, +1, 0, −1 and −2, (+6/+4) lies 0.56 eV above the valence-band top, (+4/+2) lies 1.90 eV above the valence-band top, the metastable (−1/−2) lies 1.77 eV below the conduction-band bottom and the uncounted state at a charge of −1 misses being stable by 0.52 eV. At a charge of +5 the search for a trapped electron found one that is bound by 3.80 eV, but its level reached the gap's other edge, where this method can't follow it.", "Another form of this crystal is 1 meV per atom lower, so this one may be unstable to a distortion that this supercell can't hold.", "The remaining notes are on the crystal's structure and ground state.", "The crystal's relaxation began in space group P2_12_12_1 with 12 atoms in the primitive cell, and ended within 0.03 Å of the higher symmetry of space group P4_12_12."]}, "run_times": {"this_property": ["Our DFT code, r²SCAN single point, 2 runs (12 atoms): 14 s (75 k-points) and 18 s (216 k-points) on 4 vCPUs (AMD EPYC).", "Our DFT code, HSE06 single point with band energies (12 atoms, 32 k-points, bands at 3 k-points): 34 s on 16 vCPUs (AMD EPYC).", "Our DFT code, r²SCAN single point with band energies (12 atoms, 96 k-points, bands at 4 k-points): 7 s on 4 vCPUs (AMD EPYC).", "Our DFT code, r²SCAN DFPT Γ-point phonons, permittivity and Born charges with their ground state (12 atoms, 75 k-points, further k-points of its own for the field's response): 28 s on 16 vCPUs (AMD EPYC).", "pydefect, finite-size charge corrections, 66 runs: 1 to 3 s each on 4 vCPUs (AMD EPYC), summing to 2.7 min.", "Its runs, timed or not, include those on the perfect crystal, and any on an element, but not those behind its hull of competing phases."]}}